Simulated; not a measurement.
{"formula": "MgCdTe2", "space_group": "I-42d", "property": "Raman spectrum", "method": {"name": "harmonic modes at Γ, from force constants by displacements in r²SCAN+rVV10, and Born charges and Raman tensors by perturbation theory in r²SCAN, with Placzek's formula for a powder's areas at 532 nm and 300 K, off resonance", "program": "The DFT code, with our own scripts for the modes, their symmetries and their areas", "known_error": "In our tests on 40 insulators, half of 110 measured Raman lines were met within 1.4%, and nine in ten within 7%; the line of largest area was the one that is measured strongest in 8 of 10 crystals (whose spectra we took from memory), and no efficiency was set against a measured one."}, "notes": ["Strongest means of largest area. Widths aren't calculated, and a narrow line may stand taller.", "Only a few kinds of bond are examined in naming a mode's motion, so it may also stretch others.", "The values leave out spin–orbit coupling.", "The remaining notes are on the crystal's structure and ground state.", "The gap in r²SCAN+rVV10 is typically 20 to 30% too narrow, by our tests.", "With spin–orbit coupling a gap in r²SCAN+rVV10 is usually too narrow, so it needn't be nearer the real one than the gap without."], "caution": "Some of these results are doubtful; see the notes after them.", "structure": {"cell": {"a": 6.471, "c": 12.977}, "sites": [["Mg", "4a", 0, 0, 0], ["Cd", "4b", 0, 0, 0.5], ["Te", "8d", 0.2441, 0.25, 0.125]], "relaxed_in": "r²SCAN+rVV10", "starting_structure": "a calculated one from the Materials Project"}, "values": {"lines_allowed_by_symmetry": 13, "strongest_line_cm-1": 55, "strongest_line_percent_of_area": 54, "strongest_line_efficiency_1e-9_per_cm_per_sr": 390, "total_efficiency_1e-9_per_cm_per_sr": 730, "lines": [{"frequency_cm-1": 40, "symmetry": "E", "area_percent_of_strongest": null, "kinetic_energy_and_motion": "Cd 49%, Te 48%"}, {"frequency_cm-1": 54, "symmetry": "B1", "area_percent_of_strongest": 2, "kinetic_energy_and_motion": "Cd 47%, Te 46%"}, {"frequency_cm-1": 55, "symmetry": "B2", "area_percent_of_strongest": 100, "kinetic_energy_and_motion": "Te 58%, Cd 31%"}, {"frequency_cm-1": 64, "symmetry": "E", "area_percent_of_strongest": 49, "kinetic_energy_and_motion": "Te 73%, Cd 16%"}, {"frequency_cm-1": 119, "symmetry": "A1", "area_percent_of_strongest": 24, "kinetic_energy_and_motion": "Te 100%"}, {"frequency_cm-1": 134, "symmetry": "E", "area_percent_of_strongest": 4, "kinetic_energy_and_motion": "Cd 65%, Te 34%; stretches Cd–Te"}, {"frequency_cm-1": 144, "symmetry": "B1", "area_percent_of_strongest": 3, "kinetic_energy_and_motion": "Cd 52%, Te 48%; stretches Cd–Te"}, {"frequency_cm-1": 145, "symmetry": "E", "area_percent_of_strongest": "<1", "kinetic_energy_and_motion": "Te 58%, Cd 42%; stretches Cd–Te"}, {"frequency_cm-1": 145, "symmetry": "B2", "area_percent_of_strongest": 1, "kinetic_energy_and_motion": "Te 59%, Cd 40%; stretches Cd–Te"}, {"frequency_cm-1": 242, "symmetry": "E", "area_percent_of_strongest": "<1", "kinetic_energy_and_motion": "Mg 86%; stretches Mg–Te"}, {"frequency_cm-1": 246, "symmetry": "B2", "area_percent_of_strongest": "<1", "kinetic_energy_and_motion": "Mg 82%, Te 18%; stretches Mg–Te"}, {"frequency_cm-1": 249, "symmetry": "E", "area_percent_of_strongest": "<1", "kinetic_energy_and_motion": "Mg 91%; stretches Mg–Te"}, {"frequency_cm-1": 263, "symmetry": "B1", "area_percent_of_strongest": 1, "kinetic_energy_and_motion": "Mg 93%; stretches Mg–Te"}], "optical_modes_by_where_symmetry_allows_them": {"Raman": "A1 + 3B1", "Raman and infrared": "3B2 + 6E", "neither Raman nor infrared": "2A2"}, "mean_electronic_permittivity": 6.01}, "ground_state": {"method": "r²SCAN+rVV10", "program": "dft", "energy_above_hull_meV_per_atom": 3, "magnetic_order": "none"}, "notes_on_the_results": {"notes": ["Its lines under 50 cm⁻¹ aren't counted among the strongest, in the shares or in the efficiencies. They lie close to the laser's own line, and their areas go nearly as the inverse square of an unsure frequency. As calculated, and in percent of the strongest line above 50 cm⁻¹, the area is 7 at 40 cm⁻¹.", "In the vibration at 55 cm⁻¹, with the largest move of an atom taken as 0.1 Å, the first-order changes of length include −0.02 to +0.02 Å for Cd–Te (2.83 Å long).", "With a least direct gap of only 2.12 eV in r²SCAN+rVV10, the Raman strengths are rough, and in our test a gap of 1.2 eV gave ZnO the wrong strongest line. They grow fast as a gap narrows, so any error in the gap shows in them, and a laser of 2.33 eV that is near the real gap, or above it, gives other strengths, by resonance.", "Polar modes are given at their transverse frequencies, with only the Raman area that is scattered within about 15 cm⁻¹ of those. Their longitudinal and oblique waves scatter at other frequencies, up to 273 cm⁻¹, and are left out of the lines, the total and the shares.", "A separate calculation of its harmonic spectrum, by frozen waves, found no imaginary mode at its own wavevectors."]}, "run_times": {"this_property": ["r²SCAN+rVV10 finite-difference Γ-point phonons with their ground state (8 atoms, 75 k-points): 41 s on 16 vCPUs (AMD EPYC).", "r²SCAN DFPT permittivity and Born charges with their ground state (8 atoms, 75 k-points, further k-points of its own for the field's response): 31 s on 16 vCPUs (AMD EPYC).", "r²SCAN DFPT Raman tensors and χ⁽²⁾ with their ground state (8 atoms, 4×4×4 k-mesh, 6×6×6 k-mesh for the density and further k-points of its own for the field's response): 5.0 min on 16 vCPUs (AMD EPYC).", "Together these used 99 vCPU-minutes."]}}